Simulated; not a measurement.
{"material": "amorphous SiO₂/largely crystalline HfO₂ with an oxide layer of 75% P and 25% Zr", "family": "dipole layers between amorphous silica and largely crystalline hafnia", "design": {"dopant": "Zr", "codopant": "P", "share": 75}, "added_cations_1e14_per_cm2": {"P": 5.44, "Zr": 1.81}, "method": "Learned potentials made this structure. NEP89 quenched the two films, and PET-MAD relaxed them, and then, with every mass set to 25 u, melted the middle of the stack at 5000 K, held it at 3200 K for 4.5 ps, cooled it to 1400 K in 9 ps and then to 100 K, and relaxed it. r²SCAN at 500 eV (PAW, Γ point, dipole correction) then relaxed it for up to 12 steps, towards 0.12 eV/Å. Atoms tagged 0 stayed where the potentials put them, and those tagged 2 moved as one body. The undoped stacks' and crystalline oxides' values were calculated beforehand in the DFT code, with the same PAW files. A threshold shift is the vacuum step of a blank, which is the same stack with a layer of HfO₂, less this stack's. In trials with P alone, no chain of bonds joined the silica to the hafnia in 3 of 16 cells. The shift of such a cell is that of two separate faces with the oxide between them, and not of a bonded gate stack.", "check_against_measurements": "This method missed its check: for six elements, differences between mean shifts were 0.32 V off, where 0.25 was allowed and predicting no change gives 0.44. That supports a large change's direction, and not its size. The other quantities are unchecked. No measured shift was compared for P. No measured shift was compared for Zr.", "limits": "There is no silicon channel, gate metal or fixed charge, and the layer was put at the interface by hand. The potentials have no explicit long-range electrostatics. PET-MAD's energies favour large dipoles more than r²SCAN's do, so it probably exaggerates differences between layers. The slab's free faces can set its gap. The melt's height is fixed by an assumed volume for each oxide, which the added thickness mostly repeats.", "note": "This is one small glass. Its step scatters from glass to glass by 0.6 to 1.2 V, depending on the layer, so only the mean of many is a prediction. A state's shares are as the DFT code divides it among the atoms, and another division would give other shares.", "zero_of_the_shifts": "The blank only adds HfO₂ to HfO₂, which should shift nothing, yet its vacuum step lies 0.26 ± 0.05 V from that of the stack with no layer, for an unknown cause. So the zero of these shifts is unsure by about that much, and those from the blank were mostly more negative than the measured ones.", "threshold_shift_of_all_cells_V": {"mean": -0.471, "standard_error": 0.108, "cells": 128, "mean_from_the_stack_with_no_layer": -0.206}, "r2SCAN": {"vacuum_step_hafnia_less_silica_eV": -0.881, "slab_gap_eV": 4.111, "highest_filled_state_shares": {"O": 0.95, "Si": 0.0, "Hf": 0.05, "P": 0.0, "Zr": 0.0}, "lowest_empty_state_shares": {"O": 0.41, "Si": 0.0, "Hf": 0.58, "P": 0.0, "Zr": 0.0}, "threshold_shift_V": -0.809, "largest_force_left_eV_per_angstrom": 0.094, "dopants": {"P": {"effective_coordination_number": 3.95, "oxygen_bond_angstrom": 1.538, "share_of_its_oxygens_on_Si": 0.13, "share_of_its_oxygens_on_Hf": 0.52}, "Zr": {"effective_coordination_number": 5.2, "oxygen_bond_angstrom": 2.076, "share_of_its_oxygens_on_Si": 0.09, "share_of_its_oxygens_on_Hf": 0.27}}, "Si_O_Si_bridges": 46, "oxygens_on_one_Si": 4, "O_O_bonds": 0}, "structure_from_the_learned_potentials": {"cell_angstrom": [10.5, 10.5, 30.0], "elements": "O O O O O O O O O Si O O Si Si O Si Si Si O O O O O O O Si O O O O O Si O O O O O O O O O O Si Si Si O Si O O O Si O O O Si Si O O Si Si Si O Si O Si Si O O Si O Si Si O Hf O O O O O O O Hf Hf O O O Hf Hf O Hf O O O Hf Hf O Hf O O O Hf O O O O O O Hf O O O O Hf O O Hf O Hf Hf O O O O Hf O Hf O O O O O Hf O Hf Hf O Hf Hf O Hf O Hf O O P P P O Zr P O O P O O Zr O O O O O O O O O P O O O O O", "tags": "100100010010101110101101110110001101111000110010000000101110111110110000222121121221112121122211111112121211212221111122122112111222221221222122111111111111111111111111111", "positions_angstrom": [[2.082, 1.902, 10.599], [7.977, 2.748, 6.868], [0.426, 9.484, 7.45], [1.302, 7.619, 10.745], [2.584, 2.646, 5.74], [4.185, 0.449, 6.201], [9.515, 9.741, 5.263], [1.515, 5.349, 9.811], [2.039, 4.202, 7.766], [7.746, 1.691, 8.063], [0.515, 9.767, 11.995], [6.371, 1.012, 7.606], [2.645, 0.862, 9.444], [0.568, 9.525, 5.823], [5.14, 5.061, 12.931], [5.296, 5.082, 9.663], [1.333, 6.089, 11.22], [9.56, 9.828, 8.238], [6.592, 10.439, 10.296], [1.297, 8.131, 5.326], [8.584, 6.175, 10.098], [4.256, 0.786, 9.593], [8.597, 4.931, 5.626], [8.929, 8.156, 11.878], [7.631, 2.152, 9.638], [2.168, 2.095, 12.2], [0.085, 3.268, 6.238], [7.678, 6.0, 12.543], [5.813, 6.242, 10.682], [8.351, 9.051, 7.482], [9.152, 0.88, 8.068], [5.559, 10.349, 6.859], [3.145, 3.253, 12.697], [10.39, 5.855, 11.962], [2.138, 6.81, 7.502], [2.144, 9.91, 9.959], [9.706, 9.333, 9.735], [6.852, 2.004, 12.226], [5.665, 4.929, 17.229], [9.245, 4.48, 8.21], [2.243, 1.184, 7.892], [7.773, 6.522, 7.577], [8.926, 6.547, 11.633], [4.542, 8.69, 12.12], [9.147, 3.828, 6.702], [1.614, 5.299, 5.443], [3.868, 4.531, 12.072], [8.038, 7.598, 5.24], [1.598, 0.23, 5.49], [6.657, 4.666, 8.837], [1.607, 3.85, 6.248], [4.051, 5.562, 8.76], [10.165, 6.702, 6.606], [6.602, 9.758, 5.719], [7.417, 1.199, 10.962], [1.216, 6.734, 6.167], [2.942, 8.679, 12.351], [5.011, 10.113, 12.806], [5.223, 9.969, 9.589], [2.69, 1.112, 6.323], [6.092, 6.21, 12.288], [2.684, 5.676, 12.043], [9.54, 9.553, 11.325], [4.705, 8.761, 10.529], [1.772, 9.045, 11.273], [8.066, 5.465, 8.758], [4.522, 4.027, 10.653], [8.746, 0.428, 11.54], [8.619, 6.443, 6.204], [5.19, 9.317, 8.091], [2.451, 5.576, 8.514], [8.099, 9.102, 5.87], [5.523, 3.958, 22.942], [4.054, 7.459, 24.33], [2.758, 2.212, 24.705], [9.744, 0.91, 20.059], [5.2, 9.208, 24.755], [2.138, 3.719, 18.493], [7.85, 5.924, 18.66], [8.053, 3.96, 22.752], [1.462, 9.398, 21.114], [6.64, 5.708, 23.233], [1.389, 2.212, 23.23], [2.033, 2.167, 21.064], [6.512, 5.815, 21.065], [7.559, 0.125, 14.434], [1.39, 9.21, 23.227], [2.276, 7.538, 20.571], [10.451, 2.208, 24.756], [8.125, 10.35, 20.642], [8.037, 6.47, 15.565], [2.759, 9.213, 24.702], [2.757, 5.714, 24.703], [4.053, 0.458, 24.332], [0.386, 10.023, 19.181], [4.406, 10.13, 17.27], [2.674, 3.902, 20.419], [3.937, 8.915, 20.539], [9.628, 5.88, 20.49], [6.6, 2.929, 18.828], [9.057, 10.392, 15.688], [2.803, 7.46, 22.745], [3.747, 6.759, 19.397], [5.198, 5.708, 24.755], [4.673, 3.668, 20.265], [8.008, 5.711, 24.709], [2.362, 8.981, 16.745], [4.041, 8.133, 17.81], [0.273, 3.961, 22.943], [6.616, 9.082, 21.157], [0.274, 7.461, 22.942], [10.452, 9.21, 24.755], [9.304, 7.46, 24.335], [4.938, 7.35, 16.36], [10.192, 6.632, 16.94], [8.496, 1.785, 18.281], [6.132, 3.567, 15.266], [6.662, 6.65, 17.124], [4.052, 3.958, 24.333], [8.054, 0.46, 22.75], [9.9, 0.208, 17.551], [8.01, 2.212, 24.71], [8.055, 7.459, 22.751], [8.156, 4.649, 20.274], [1.816, 5.634, 21.065], [6.641, 2.21, 23.235], [6.705, 2.283, 21.119], [5.958, 7.925, 18.636], [1.001, 7.896, 19.05], [2.803, 0.46, 22.746], [5.525, 0.46, 22.943], [9.306, 0.459, 24.334], [0.275, 0.46, 22.939], [1.389, 5.712, 23.229], [5.563, 7.515, 20.527], [5.2, 2.209, 24.76], [6.641, 9.21, 23.232], [3.134, 0.345, 20.655], [5.527, 7.459, 22.942], [9.303, 3.959, 24.336], [8.009, 9.212, 24.708], [9.563, 7.088, 18.949], [2.801, 3.96, 22.748], [10.451, 5.71, 24.757], [4.14, 0.45, 13.757], [3.161, 10.235, 16.387], [10.493, 2.346, 14.247], [2.162, 0.31, 18.986], [7.134, 2.031, 14.267], [5.05, 3.89, 16.289], [2.842, 0.804, 12.971], [3.637, 9.963, 14.859], [9.155, 7.388, 16.108], [8.143, 1.693, 16.316], [2.416, 1.046, 16.332], [2.464, 3.087, 16.692], [4.486, 2.675, 17.058], [9.163, 3.415, 19.162], [3.691, 4.428, 15.708], [9.094, 2.878, 14.009], [4.92, 1.575, 14.304], [4.784, 1.26, 19.886], [5.479, 7.612, 12.834], [0.701, 2.366, 12.83], [9.198, 8.824, 19.882], [5.673, 2.51, 19.966], [10.448, 0.855, 14.649], [7.314, 0.411, 19.024], [8.347, 8.213, 17.21], [0.848, 3.112, 15.263], [9.684, 8.432, 15.134]]}, "structure_after_r2SCAN": {"cell_angstrom": [10.5, 10.5, 30.0], "elements": "O O O O O O O O O Si O O Si Si O Si Si Si O O O O O O O Si O O O O O Si O O O O O O O O O O Si Si Si O Si O O O Si O O O Si Si O O Si Si Si O Si O Si Si O O Si O Si Si O Hf O O O O O O O Hf Hf O O O Hf Hf O Hf O O O Hf Hf O Hf O O O Hf O O O O O O Hf O O O O Hf O O Hf O Hf Hf O O O O Hf O Hf O O O O O Hf O Hf Hf O Hf Hf O Hf O Hf O O P P P O Zr P O O P O O Zr O O O O O O O O O P O O O O O", "tags": "100100010010101110101101110110001101111000110010000000101110111110110000222121121221112121122211111112121211212221111122122112111222221221222122111111111111111111111111111", "positions_angstrom": [[2.078, 2.027, 10.521], [7.977, 2.748, 6.868], [0.426, 9.484, 7.45], [1.3, 7.677, 10.706], [2.584, 2.646, 5.74], [4.185, 0.449, 6.201], [9.515, 9.741, 5.263], [1.498, 5.384, 9.802], [2.039, 4.202, 7.766], [7.746, 1.691, 8.063], [0.46, 9.773, 12.022], [6.371, 1.012, 7.606], [2.638, 0.913, 9.448], [0.568, 9.525, 5.823], [5.119, 5.117, 12.927], [5.298, 5.094, 9.666], [1.326, 6.154, 11.198], [9.56, 9.828, 8.238], [6.574, 10.439, 10.29], [1.297, 8.131, 5.326], [8.586, 6.182, 10.09], [4.247, 0.801, 9.586], [8.597, 4.931, 5.626], [8.869, 8.185, 11.855], [7.618, 2.16, 9.626], [2.105, 2.202, 12.125], [0.085, 3.268, 6.238], [7.662, 6.026, 12.53], [5.806, 6.27, 10.67], [8.351, 9.051, 7.482], [9.152, 0.88, 8.068], [5.559, 10.349, 6.859], [3.057, 3.353, 12.684], [10.389, 5.925, 11.955], [2.138, 6.81, 7.502], [2.102, 9.999, 10.013], [9.696, 9.355, 9.741], [6.764, 2.051, 12.172], [5.428, 5.084, 17.142], [9.245, 4.48, 8.21], [2.243, 1.184, 7.892], [7.773, 6.522, 7.577], [8.91, 6.577, 11.624], [4.498, 8.726, 12.124], [9.147, 3.828, 6.702], [1.614, 5.299, 5.443], [3.845, 4.597, 12.066], [8.038, 7.598, 5.24], [1.598, 0.23, 5.49], [6.657, 4.666, 8.837], [1.607, 3.85, 6.248], [4.051, 5.562, 8.76], [10.165, 6.702, 6.606], [6.602, 9.758, 5.719], [7.375, 1.219, 10.954], [1.216, 6.734, 6.167], [2.902, 8.711, 12.369], [4.942, 10.164, 12.794], [5.203, 9.976, 9.589], [2.69, 1.112, 6.323], [6.079, 6.257, 12.278], [2.697, 5.772, 11.999], [9.497, 9.583, 11.326], [4.656, 8.786, 10.531], [1.735, 9.092, 11.296], [8.066, 5.465, 8.758], [4.523, 4.054, 10.671], [8.703, 0.457, 11.545], [8.619, 6.443, 6.204], [5.19, 9.317, 8.091], [2.451, 5.576, 8.514], [8.099, 9.102, 5.87], [5.194, 4.197, 22.834], [3.724, 7.697, 24.222], [2.428, 2.45, 24.597], [9.489, 1.061, 19.935], [4.871, 9.447, 24.647], [1.872, 3.933, 18.352], [7.551, 6.08, 18.594], [7.723, 4.198, 22.644], [1.158, 9.622, 21.002], [6.31, 5.947, 23.125], [1.06, 2.45, 23.122], [1.749, 2.394, 20.934], [6.188, 6.036, 20.968], [7.408, 0.24, 14.359], [1.061, 9.449, 23.12], [2.001, 7.757, 20.488], [10.122, 2.447, 24.648], [7.906, 10.485, 20.567], [7.798, 6.616, 15.493], [2.429, 9.452, 24.594], [2.427, 5.953, 24.596], [3.724, 0.697, 24.224], [0.142, 10.164, 19.076], [4.178, 10.272, 17.196], [2.361, 4.129, 20.293], [3.649, 9.13, 20.491], [9.297, 5.994, 20.441], [6.295, 3.061, 18.658], [8.917, 10.513, 15.586], [2.474, 7.699, 22.637], [3.467, 6.975, 19.31], [4.869, 5.946, 24.647], [4.348, 3.894, 20.052], [7.678, 5.95, 24.601], [2.121, 9.168, 16.624], [3.767, 8.258, 17.681], [-0.056, 4.2, 22.835], [6.318, 9.312, 21.051], [-0.055, 7.699, 22.834], [10.122, 9.449, 24.647], [8.975, 7.698, 24.227], [4.67, 7.458, 16.25], [9.932, 6.718, 16.893], [8.241, 1.93, 18.197], [5.966, 3.689, 15.22], [6.414, 6.811, 17.043], [3.723, 4.196, 24.225], [7.724, 0.699, 22.643], [9.669, 0.349, 17.449], [7.68, 2.451, 24.602], [7.725, 7.698, 22.643], [7.8, 4.776, 20.224], [1.509, 5.861, 20.948], [6.311, 2.449, 23.127], [6.406, 2.678, 20.996], [5.675, 8.104, 18.518], [0.728, 8.061, 18.952], [2.474, 0.699, 22.638], [5.196, 0.699, 22.835], [8.976, 0.697, 24.226], [-0.055, 0.699, 22.831], [1.059, 5.95, 23.121], [5.28, 7.749, 20.422], [4.87, 2.448, 24.652], [6.312, 9.448, 23.124], [2.85, 0.565, 20.56], [5.198, 7.698, 22.834], [8.974, 4.198, 24.229], [7.68, 9.451, 24.6], [9.292, 7.196, 18.908], [2.471, 4.199, 22.64], [10.121, 5.949, 24.65], [4.043, 0.538, 13.682], [2.955, 10.404, 16.294], [10.36, 2.457, 14.102], [1.901, 0.493, 18.876], [6.997, 2.157, 14.225], [4.851, 4.033, 16.195], [2.777, 0.88, 12.839], [3.484, 10.098, 14.791], [8.926, 7.505, 16.058], [7.985, 1.84, 16.194], [2.227, 1.217, 16.202], [2.251, 3.268, 16.567], [4.257, 2.828, 16.958], [8.835, 3.56, 19.111], [3.515, 4.566, 15.56], [8.966, 2.982, 13.846], [4.808, 1.675, 14.223], [4.524, 1.463, 19.85], [5.472, 7.665, 12.815], [0.612, 2.445, 12.706], [8.938, 8.949, 19.809], [5.373, 2.742, 19.824], [10.311, 0.979, 14.545], [7.066, 0.578, 18.98], [8.123, 8.344, 17.149], [0.69, 3.263, 15.106], [9.493, 8.534, 15.09]]}, "run_times": ["melt and quench of 2 cells with the learned potential PET-MAD, 64 runs (171 atoms): 2,041 to 5,690 s each on 4 vCPUs (AMD EPYC, Intel Xeon).", "r²SCAN relaxation, 128 runs (171 atoms): 149 to 889 s each on 16 vCPUs (AMD EPYC, Intel Xeon).", "HSE06 single point, 4 runs (171 atoms): 454 to 640 s each on 16 vCPUs (AMD EPYC, Intel Xeon)."]}